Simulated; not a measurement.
{"formula": "SrLa2", "space_group": "P-3m1", "property": "magnetic ground state among collinear orders", "method": {"name": "r²SCAN", "program": "dft", "known_error": "On metals with no moment on V to Ni or in an f shell in our tests, it told rightly whether a magnet has a net moment or is an antiferromagnet in 4 of 7, gave moments to 7 of 18 that have no magnetic order, and made weak magnets' moments several times too large. Its competing phases and elements may have used any of our builds. Put on one zero, their energies agreed within 0.13 meV per atom in nine of ten, but about one magnetic run in fifty ended in another state."}, "notes": ["The moments are spins alone, and a site's is that within a sphere whose radius is about 0.4 of its atom's shortest bond.", "r²SCAN can give a metal moments that are too large, or that the real one lacks, and can choose the wrong order."], "caution": "Some of these results are doubtful; see the notes after them.", "structure": {"cell": {"a": 3.934, "c": 9.934}, "sites": [["Sr", "1a", 0, 0, 0], ["La", "2d", "1/3", "2/3", 0.3524]], "relaxed_in": "r²SCAN", "starting_structure": "a calculated one from the Alexandria database"}, "values": {"magnetic_order": "antiferromagnetic", "kind_of_order_is_decided_in_this_method": true, "net_moment_μB_per_formula_unit": 0.0, "site_moments_μB": {"Sr": [0.2, -0.2]}}, "ground_state": {"method": "r²SCAN", "program": "dft", "energy_above_hull_meV_per_atom": 68}, "notes_on_the_results": {"notes": ["By their coarse meshes of k-points, the list's energies can be several meV off.", "Spins are parallel out to 7.87 Å, and opposed in all of the Sr–Sr pairs at 9.93 Å and in none at 10.41 Å. The spins form alternating (001) layers, 9.9 Å apart.", "This is the lowest state found from seven collinear starts. The list's distances and energies, per Sr, are from rougher runs with fewer k-points, on the structure relaxed from parallel spins. With the two compared states relaxed and with the full k-points, this state lies 79 meV per Sr below the state without moments."]}}